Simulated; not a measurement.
{"formula": "La2CuRhO6", "space_group": "P2_1/m", "property": "magnetic ground state among collinear orders", "method": {"name": "r²SCAN+U (U = 3 eV on Cu)", "program": "dft", "known_error": "It can choose the wrong order, or give one to a crystal that really has none, and on three antiferromagnets of divalent Cu in our tests, r²SCAN with a U made the strongest coupling 1.3 to 1.9 times the measured one. Its competing phases and elements may have used any of our builds. Put on one zero, their energies agreed within 0.13 meV per atom in nine of ten, but about one magnetic run in fifty ended in another state."}, "notes": ["The moments are spins alone, and a site's is that within a sphere whose radius is about 0.4 of its atom's shortest bond. That holds only a third to three quarters of a 4d or 5d ion's spin.", "A label such as Cu1 counts that element's sites, in the structure's order."], "caution": "Some of these results are doubtful; see the notes after them.", "structure": {"cell": {"a": 7.686, "b": 7.654, "c": 8.43, "beta": 91.52}, "sites": [["La", "2e", 0.2144, 0.25, 0.2486], ["La", "2e", 0.2278, 0.25, 0.7968], ["La", "2e", 0.7194, 0.25, 0.7854], ["La", "2e", 0.7224, 0.25, 0.2518], ["Cu", "2a", 0, 0, 0], ["Cu", "2b", 0.5, 0, 0], ["Rh", "2c", 0, 0, 0.5], ["Rh", "2d", 0.5, 0, 0.5], ["O", "2e", 0.075, 0.25, 0.5301], ["O", "2e", 0.4684, 0.25, 0.4317], ["O", "2e", 0.5397, 0.25, 0.0205], ["O", "2e", 0.9657, 0.25, 0.9703], ["O", "4f", 0.0429, 0.5413, 0.7305], ["O", "4f", 0.2479, 0.5513, 0.4441], ["O", "4f", 0.2507, 0.0386, 0.0388], ["O", "4f", 0.4507, 0.0447, 0.7287]], "relaxed_in": "r²SCAN+U (U = 3 eV on Cu)", "starting_structure": "a guess, made by putting other elements into another crystal's structure, and relaxing or resizing it with learned potentials"}, "values": {"magnetic_order": "ferrimagnetic", "kind_of_order_is_decided_in_this_method": false, "net_moment_μB_per_formula_unit": 1.0, "magnetisation_T": 0.094, "site_moments_μB": {"Cu1": [0.62, -0.62], "Cu2": [0.63, -0.63], "Rh1": 0.53, "Rh2": 0.48, "O1": 0.09, "O2": 0.09, "O5": 0.06, "O6": 0.11, "O8": [0.08, 0.03]}, "spin_polarisation_at_fermi_level_percent": -100, "whole_band_gap_of_the_insulating_spin_eV": 1.31, "list_of_orders": [{"order": "the ground state's order (spins opposed in all of the Cu1–Cu1 pairs at 3.81 Å, all of the Cu2–Cu2 pairs at 3.81 Å, none of the Rh1–Rh1 pairs at 3.81 Å, none of the Rh2–Rh2 pairs at 3.81 Å and all of the Cu1–Cu2 pairs at 3.82 Å)", "energy_meV_per_magnetic_atom": -26}, {"order": "spins opposed in none of the Cu1–Cu1 pairs at 3.81 Å, all of the Cu2–Cu2 pairs at 3.81 Å, none of the Rh1–Rh1 pairs at 3.81 Å, none of the Rh2–Rh2 pairs at 3.81 Å and half of the Cu1–Cu2 pairs at 3.82 Å", "energy_meV_per_magnetic_atom": -17.5}, {"order": "spins opposed in all of the Cu1–Cu1 pairs at 3.81 Å, all of the Cu2–Cu2 pairs at 3.81 Å, all of the Rh1–Rh1 pairs at 3.81 Å, none of the Rh2–Rh2 pairs at 3.81 Å and all of the Cu1–Cu2 pairs at 3.82 Å (0.4 μB on Rh)", "energy_meV_per_magnetic_atom": -15.9}, {"order": "spins opposed in all of the Cu1–Cu1 pairs at 3.81 Å, all of the Cu2–Cu2 pairs at 3.81 Å, all of the Rh1–Rh1 pairs at 3.81 Å, all of the Rh2–Rh2 pairs at 3.81 Å and all of the Cu1–Cu2 pairs at 3.82 Å (0.3 μB on Rh)", "energy_meV_per_magnetic_atom": -2.2}, {"order": "Cu opposed to Rh", "energy_meV_per_magnetic_atom": -0.7}, {"order": "parallel spins", "energy_meV_per_magnetic_atom": 0}]}, "ground_state": {"method": "r²SCAN+U", "program": "dft", "energy_above_hull_meV_per_atom": 1}, "notes_on_the_results": {"notes": ["By their coarse meshes of k-points, the list's energies can be several meV off.", "The polarisation is averaged over about 0.1 eV, and is negative since it favours the minority spin.", "The magnetic order is undecided, since the lowest states are too close to rank with confidence. One of them has a net moment of 0.5 μB per formula unit, and the values are for another. Spins are opposed in all of the Cu1–Cu1 pairs at 3.83 Å and in all of the Cu2–Cu2 pairs at 3.83 Å. The pairs that O bridges at over 140° are Cu–O–Cu at 3.83 Å (159°) and 3.84 Å (154°), all opposed; Rh–O–Rh at 3.83 Å (144°) and 3.84 Å (145°), all parallel; and Cu–O–Rh at 4.21 Å (153 to 155°), half opposed.", "This is the lowest state found from 57 collinear starts. The list's distances and energies, per Cu or Rh atom, are from rougher runs with fewer k-points, on the structure relaxed from parallel spins. With the two compared states relaxed and with the full k-points, this state lies 40 meV per Cu or Rh atom below parallel spins. The list leaves out further states, from −14.4 up.", "In its magnetic order, a distortion shifts atoms by up to 0.04 Å, which is averaged out in the structure that is given. Before that averaging, half of Cu2 has 6 O (2 at 1.95, 2 at 1.97 and 2 at 2.32 Å) and half has 6 O (2 at 1.94, 2 at 1.98 and 2 at 2.35 Å).", "The electrons with a U may settle in several states, and this is the lowest that a search found in this cell.", "The ground state's Fermi level lies about 0.6 eV below a gap of about 0.5 eV, with 4 holes between them for every 40 atoms. It is a half-metal, with its gap in the majority spin.", "The crystal comes out as a metal with its U, which suits insulators: a U favours moments, and an order of charges or orbitals that would open a gap can be missed.", "The ground state leaves out spin–orbit coupling, which is strong on Rh, and can change or remove the moments, and with them the order and any gap."]}}